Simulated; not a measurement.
{"formula": "Sc4Pd5Zn", "space_group": "P4/mmm", "property": "electric field gradients and quadrupole couplings", "method": {"name": "r²SCAN", "program": "our DFT code", "known_error": "In our tests on 74 crystals, 83 quadrupole couplings of various elements lay typically 10% from the measured ones, and within 25% four times in five, though small ones can be far off."}, "notes": ["The gradients are for atoms at rest. Vzz is the tensor's principal value of largest size. A coupling is the size of eQVzz/h, for the isotope's tabulated quadrupole moment Q (Stone, IAEA, INDC(NDS)-0833, 2021). A site's number counts its element's sites in the structure's order."], "caution": "Some of these results are doubtful; see the notes after them.", "values": {"sites": {"Sc1": {"Vzz_1e21_V_per_m2": -0.52, "asymmetry": 0.0, "Vzz_axis": "along c", "isotope": "45Sc", "quadrupole_coupling_size_MHz": 2.75, "highest_NQR_line_MHz": 0.59}, "Sc2": {"Vzz_1e21_V_per_m2": 0.7, "asymmetry": 0.0, "Vzz_axis": "along c (towards a neighbouring Zn)", "isotope": "45Sc", "quadrupole_coupling_size_MHz": 3.73, "highest_NQR_line_MHz": 0.8}, "Pd1": {"Vzz_1e21_V_per_m2": null}, "Pd2": {"Vzz_1e21_V_per_m2": -1.3, "asymmetry": 0.0, "isotope": "105Pd", "quadrupole_coupling_size_MHz": 20.7, "highest_NQR_line_MHz": 6.21}, "Pd3": {"Vzz_1e21_V_per_m2": -3.67, "asymmetry": 0.0, "isotope": "105Pd", "quadrupole_coupling_size_MHz": 58.5, "highest_NQR_line_MHz": 17.6}, "Zn": {"Vzz_1e21_V_per_m2": 0.41, "asymmetry": 0.0, "isotope": "67Zn", "quadrupole_coupling_size_MHz": 1.2, "highest_NQR_line_MHz": 0.36}}}, "structure": {"cell": {"a": 3.27, "c": 15.972}, "sites": [["Sc", "2g", 0, 0, 0.1046], ["Sc", "2g", 0, 0, 0.3135], ["Pd", "1c", 0.5, 0.5, 0], ["Pd", "2h", 0.5, 0.5, 0.2107], ["Pd", "2h", 0.5, 0.5, 0.4123], ["Zn", "1b", 0, 0, 0.5]], "relaxed_in": "r²SCAN", "starting_structure": "a calculated one from the Alexandria database"}, "ground_state": {"method": "r²SCAN", "program": "our DFT code", "energy_above_hull_meV_per_atom": 15, "magnetic_order": "none"}, "notes_on_the_results": {"notes": ["In 10²¹ V/m², Vzz comes out as +0.36 (asymmetry 0.00) at Pd1. That isn't given as a value, since it changes much with the k-points.", "The gradient at Pd2 and Pd3 is what is left of large parts that cancel. In our repeats of gradients over 0.3 × 10²¹ V/m² that passed our other checks, our DFT code's and VASP's sizes differed by over a quarter at 3 of 36 sites of Pd and 12 of 55 of Pt.", "At Pd2, Pd3 and Zn, a coarser mesh of k-points may change the gradient by up to a quarter, or by 0.04 × 10²¹ V/m² where it is small."]}, "run_times": {"this_property": ["Our DFT code, r²SCAN single point with electric field gradients, 2 runs (10 atoms): 10 s (1,176 k-points) and 15 s (2,352 k-points) on 16 vCPUs (AMD EPYC)."]}}